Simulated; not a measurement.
{"material": "amorphous SiO₂/largely crystalline HfO₂ with an oxide layer of 75% Sc and 25% Mo", "family": "dipole layers between amorphous silica and largely crystalline hafnia", "design": {"dopant": "Sc", "codopant": "Mo", "share": 25}, "added_cations_1e14_per_cm2": {"Mo": 1.81, "Sc": 5.44}, "method": "Learned potentials made this structure. NEP89 quenched the two films, and PET-MAD relaxed them, and then, with every mass set to 25 u, melted the middle of the stack at 5000 K, held it at 3200 K for 4.5 ps, cooled it to 1400 K in 9 ps and then to 100 K, and relaxed it. r²SCAN at 500 eV (PAW, Γ point, dipole correction) then relaxed it for up to 12 steps, towards 0.12 eV/Å. Atoms tagged 0 stayed where the potentials put them, and those tagged 2 moved as one body. The undoped stacks' and crystalline oxides' values were calculated beforehand in the DFT code, with the same PAW files. A threshold shift is the vacuum step of a blank, which is the same stack with a layer of HfO₂, less this stack's.", "check_against_measurements": "This method missed its check: for six elements, differences between mean shifts were 0.32 V off, where 0.25 was allowed and predicting no change gives 0.44. That supports a large change's direction, and not its size. The other quantities are unchecked. No measured shift was compared for Mo. Measured with Sc alone, in other stacks: −0.05 V for a whole film of its oxide, with fixed charge taken out (Adachi et al., ECS Transactions 11(4), 157, 2007).", "limits": "There is no silicon channel, gate metal or fixed charge, and the layer was put at the interface by hand. The potentials have no explicit long-range electrostatics. PET-MAD's energies favour large dipoles more than r²SCAN's do, so it probably exaggerates differences between layers. The slab's free faces can set its gap. The melt's height is fixed by an assumed volume for each oxide, which the added thickness mostly repeats.", "note": "This is one small glass. Its step scatters from glass to glass by 0.6 to 1.2 V, depending on the layer, so only the mean of many is a prediction. A state's shares are as the DFT code divides it among the atoms, and another division would give other shares.", "zero_of_the_shifts": "The blank only adds HfO₂ to HfO₂, which should shift nothing, yet its vacuum step lies 0.26 ± 0.05 V from that of the stack with no layer, for an unknown cause. So the zero of these shifts is unsure by about that much, and those from the blank were mostly more negative than the measured ones. This layer's mean shift is negative from the blank and positive from the stack with no layer, so the calculation doesn't show which way it moves a threshold.", "threshold_shift_of_all_cells_V": {"mean": -0.052, "standard_error": 0.078, "cells": 125, "mean_from_the_stack_with_no_layer": 0.204}, "r2SCAN": {"vacuum_step_hafnia_less_silica_eV": -1.305, "slab_gap_eV": 2.207, "highest_filled_state_shares": {"O": 0.96, "Si": 0.0, "Hf": 0.04, "Sc": 0.0, "Mo": 0.0}, "lowest_empty_state_shares": {"O": 0.38, "Si": 0.0, "Hf": 0.02, "Sc": 0.02, "Mo": 0.58}, "threshold_shift_V": -0.118, "largest_force_left_eV_per_angstrom": 0.111, "dopants": {"Mo": {"effective_coordination_number": 4.28, "oxygen_bond_angstrom": 1.801, "share_of_its_oxygens_on_Si": 0.11, "share_of_its_oxygens_on_Hf": 0.67}, "Sc": {"effective_coordination_number": 4.28, "oxygen_bond_angstrom": 2.044, "share_of_its_oxygens_on_Si": 0.48, "share_of_its_oxygens_on_Hf": 0.52}}, "Si_O_Si_bridges": 40, "oxygens_on_one_Si": 16, "O_O_bonds": 0}, "structure_from_the_learned_potentials": {"cell_angstrom": [10.5, 10.5, 29.0], "elements": "O O Si O O O O O O Si Si O Si Si Si O O O Si O O O Si O O O Si Si O O Si O O O Si O Si O O Si O O O O O Si O Si O Si Si O O Si Si Si O O O O O Si O O O O Si Si O O O O Hf Hf O Hf O O Hf O Hf O O Hf Hf O Hf O Hf O O O O O O Hf O O O O O Hf O Hf O O Hf Hf O O Hf O O O O O O O O O Hf O O O O Hf O O Hf Hf Hf O O Hf O Hf Hf O O O O O Hf O O Sc O O Sc Sc O O O O O Sc Mo O Sc O O O O Sc O Mo O", "tags": "10000100011111010100010000011110100100011101110110011100100100010010101011121212111122212122221111112211112121212221212212112212111122222222112211111111111111111111111", "positions_angstrom": [[5.115, 4.382, 10.016], [2.27, 1.735, 8.239], [4.449, 5.534, 6.042], [8.019, 7.15, 5.049], [8.524, 3.012, 6.274], [0.296, 4.873, 10.354], [5.318, 6.712, 5.301], [0.569, 9.319, 8.489], [6.514, 10.289, 7.539], [2.974, 0.769, 9.38], [0.349, 7.63, 12.09], [5.611, 8.693, 9.416], [9.644, 1.582, 18.027], [1.506, 2.118, 11.359], [6.81, 8.898, 8.357], [6.691, 2.662, 16.71], [5.598, 1.404, 5.676], [8.318, 9.044, 8.987], [6.651, 0.181, 5.941], [6.735, 7.722, 7.247], [9.37, 0.597, 7.693], [2.696, 3.218, 10.912], [8.494, 4.187, 7.386], [1.124, 5.967, 8.165], [9.398, 8.479, 6.74], [2.342, 7.92, 7.018], [1.857, 1.486, 6.651], [9.747, 3.685, 10.06], [4.426, 1.114, 10.049], [0.2, 5.833, 15.729], [1.302, 5.966, 14.524], [7.057, 4.287, 8.086], [1.608, 1.923, 12.934], [2.818, 5.676, 5.948], [5.484, 4.293, 8.431], [4.378, 4.798, 12.315], [4.62, 2.615, 6.174], [8.17, 0.663, 5.504], [8.886, 5.684, 6.97], [5.642, 8.678, 11.029], [9.258, 7.891, 12.169], [0.651, 6.374, 13.099], [1.88, 10.378, 6.42], [4.367, 8.465, 11.962], [0.034, 2.431, 10.746], [1.271, 5.99, 9.784], [4.791, 5.529, 7.637], [3.663, 4.509, 10.886], [6.256, 10.213, 11.432], [1.972, 9.331, 7.653], [1.638, 6.504, 6.698], [8.33, 3.972, 10.735], [7.662, 1.38, 14.253], [7.805, 7.297, 12.537], [9.27, 1.555, 6.37], [6.573, 7.714, 5.627], [0.803, 7.331, 10.549], [0.367, 1.914, 6.092], [4.869, 4.063, 5.442], [6.225, 2.357, 11.633], [4.868, 2.918, 7.776], [9.285, 6.987, 6.088], [3.149, 9.836, 8.645], [2.134, 4.601, 14.225], [9.59, 3.572, 8.414], [6.321, 9.27, 5.154], [5.275, 1.117, 11.419], [9.541, 9.507, 7.996], [1.964, 0.734, 10.63], [3.066, 2.214, 5.854], [2.828, 5.713, 10.215], [0.346, 6.641, 5.696], [4.399, 9.605, 19.684], [6.264, 1.719, 18.576], [0.315, 8.292, 19.345], [3.115, 0.663, 22.414], [10.18, 5.738, 20.305], [8.364, 9.755, 21.935], [6.718, 7.119, 18.465], [6.613, 7.35, 23.948], [10.057, 4.216, 16.836], [9.521, 2.237, 16.545], [6.852, 5.838, 20.131], [4.956, 4.593, 19.764], [10.114, 5.911, 22.425], [3.11, 4.537, 23.899], [8.368, 3.246, 23.521], [8.429, 8.27, 18.508], [4.866, 8.498, 23.519], [4.399, 3.031, 18.546], [1.366, 7.027, 22.133], [4.863, 1.782, 22.128], [4.865, 7.029, 22.13], [3.112, 9.787, 23.882], [7.238, 8.368, 13.723], [8.208, 9.788, 19.822], [7.529, 7.21, 16.286], [8.76, 4.078, 15.099], [5.023, 0.298, 18.197], [1.369, 3.833, 17.468], [10.113, 7.349, 23.948], [3.114, 5.91, 22.425], [6.2, 8.552, 19.68], [4.125, 4.668, 14.352], [8.229, 0.759, 18.304], [1.659, 6.626, 17.887], [6.614, 5.913, 22.422], [1.636, 10.167, 16.502], [10.118, 2.097, 23.942], [5.162, 6.646, 14.604], [8.364, 8.501, 23.52], [2.874, 8.28, 20.131], [8.369, 4.505, 21.942], [1.368, 1.781, 22.123], [1.36, 9.753, 21.935], [6.634, 0.56, 20.283], [6.617, 9.793, 23.891], [9.975, 0.232, 20.336], [4.87, 9.754, 21.936], [10.119, 4.539, 23.899], [1.336, 9.965, 19.745], [3.114, 2.093, 23.948], [3.756, 4.961, 16.354], [0.135, 8.912, 16.322], [4.86, 4.503, 21.942], [4.864, 3.246, 23.523], [2.765, 9.911, 14.8], [6.615, 4.54, 23.893], [3.097, 3.114, 16.946], [8.569, 4.506, 19.81], [1.543, 6.707, 19.85], [0.499, 0.664, 18.103], [8.363, 7.03, 22.131], [10.116, 0.662, 22.415], [6.614, 2.1, 23.944], [1.365, 8.497, 23.519], [6.614, 0.664, 22.416], [3.117, 7.347, 23.951], [10.114, 9.791, 23.89], [8.366, 1.781, 22.128], [3.17, 5.535, 20.294], [2.643, 9.561, 18.04], [1.367, 3.246, 23.521], [1.365, 4.502, 21.94], [4.608, 0.794, 12.905], [3.419, 6.756, 17.014], [4.985, 5.972, 18.363], [3.065, 0.495, 20.323], [6.749, 4.274, 11.785], [10.114, 7.511, 17.468], [9.578, 2.972, 18.935], [2.505, 7.053, 14.934], [8.829, 5.423, 17.964], [7.608, 5.77, 12.87], [2.138, 1.573, 16.071], [6.495, 10.407, 13.544], [7.431, 2.936, 15.115], [6.751, 3.389, 19.668], [2.949, 8.516, 13.425], [1.259, 8.831, 12.622], [4.067, 2.822, 15.059], [5.684, 9.634, 15.15], [5.22, 7.96, 17.005], [2.98, 1.344, 14.159], [6.269, 3.825, 14.109], [6.159, 7.884, 15.39], [6.816, 7.61, 11.293]]}, "structure_after_r2SCAN": {"cell_angstrom": [10.5, 10.5, 29.0], "elements": "O O Si O O O O O O Si Si O Si Si Si O O O Si O O O Si O O O Si Si O O Si O O O Si O Si O O Si O O O O O Si O Si O Si Si O O Si Si Si O O O O O Si O O O O Si Si O O O O Hf Hf O Hf O O Hf O Hf O O Hf Hf O Hf O Hf O O O O O O Hf O O O O O Hf O Hf O O Hf Hf O O Hf O O O O O O O O O Hf O O O O Hf O O Hf Hf Hf O O Hf O Hf Hf O O O O O Hf O O Sc O O Sc Sc O O O O O Sc Mo O Sc O O O O Sc O Mo O", "tags": "10000100011111010100010000011110100100011101110110011100100100010010101011121212111122212122221111112211112121212221212212112212111122222222112211111111111111111111111", "positions_angstrom": [[5.125, 4.374, 10.01], [2.27, 1.735, 8.239], [4.449, 5.534, 6.042], [8.019, 7.15, 5.049], [8.524, 3.012, 6.274], [0.27, 4.927, 10.36], [5.318, 6.712, 5.301], [0.569, 9.319, 8.489], [6.514, 10.289, 7.539], [2.984, 0.771, 9.375], [0.397, 7.691, 12.038], [5.601, 8.674, 9.397], [9.742, 1.528, 17.911], [1.541, 2.133, 11.371], [6.81, 8.898, 8.357], [6.844, 2.664, 16.662], [5.598, 1.404, 5.676], [8.317, 9.044, 8.986], [6.651, 0.181, 5.941], [6.735, 7.722, 7.247], [9.37, 0.597, 7.693], [2.741, 3.222, 10.938], [8.494, 4.187, 7.386], [1.124, 5.967, 8.165], [9.398, 8.479, 6.74], [2.342, 7.92, 7.018], [1.857, 1.486, 6.651], [9.766, 3.7, 10.055], [4.449, 1.11, 10.024], [0.286, 5.816, 15.651], [1.413, 6.001, 14.483], [7.057, 4.287, 8.086], [1.63, 1.94, 12.946], [2.818, 5.676, 5.948], [5.484, 4.293, 8.431], [4.456, 4.814, 12.293], [4.62, 2.615, 6.174], [8.17, 0.663, 5.504], [8.886, 5.684, 6.97], [5.664, 8.651, 11.006], [9.296, 7.845, 12.123], [0.822, 6.468, 13.047], [1.88, 10.378, 6.42], [4.39, 8.431, 11.936], [0.086, 2.467, 10.735], [1.285, 6.003, 9.78], [4.791, 5.529, 7.637], [3.693, 4.518, 10.891], [6.284, 10.182, 11.389], [1.972, 9.331, 7.653], [1.638, 6.504, 6.698], [8.346, 3.958, 10.73], [7.788, 1.352, 14.181], [7.832, 7.283, 12.493], [9.27, 1.555, 6.37], [6.573, 7.714, 5.627], [0.856, 7.376, 10.505], [0.367, 1.914, 6.092], [4.869, 4.063, 5.442], [6.268, 2.327, 11.603], [4.868, 2.918, 7.776], [9.285, 6.987, 6.088], [3.149, 9.836, 8.645], [2.267, 4.663, 14.146], [9.59, 3.572, 8.414], [6.321, 9.27, 5.154], [5.315, 1.094, 11.38], [9.541, 9.507, 7.996], [1.997, 0.75, 10.639], [3.066, 2.214, 5.854], [2.835, 5.706, 10.224], [0.346, 6.641, 5.696], [4.505, 9.539, 19.554], [6.385, 1.679, 18.502], [0.425, 8.219, 19.286], [3.234, 0.57, 22.321], [10.29, 5.658, 20.216], [8.483, 9.661, 21.842], [6.838, 7.081, 18.376], [6.732, 7.256, 23.856], [10.144, 4.173, 16.734], [9.635, 2.179, 16.424], [6.968, 5.784, 20.035], [5.078, 4.56, 19.673], [10.233, 5.817, 22.332], [3.229, 4.443, 23.806], [8.487, 3.152, 23.429], [8.558, 8.21, 18.44], [4.985, 8.404, 23.427], [4.524, 3.01, 18.465], [1.485, 6.933, 22.04], [4.982, 1.688, 22.036], [4.984, 6.935, 22.038], [3.231, 9.694, 23.789], [7.273, 8.37, 13.659], [8.327, 9.734, 19.73], [7.616, 7.227, 16.211], [8.886, 4.058, 14.996], [5.12, 0.287, 18.112], [1.457, 3.795, 17.349], [10.232, 7.255, 23.855], [3.234, 5.816, 22.333], [6.33, 8.518, 19.583], [4.253, 4.672, 14.334], [8.34, 0.692, 18.193], [1.749, 6.562, 17.808], [6.733, 5.82, 22.33], [1.724, 10.122, 16.42], [10.237, 2.003, 23.849], [5.221, 6.668, 14.59], [8.484, 8.407, 23.427], [2.99, 8.205, 20.009], [8.488, 4.412, 21.85], [1.488, 1.687, 22.03], [1.479, 9.659, 21.842], [6.764, 0.509, 20.191], [6.736, 9.699, 23.799], [10.094, 0.174, 20.245], [4.989, 9.66, 21.843], [10.238, 4.445, 23.807], [1.443, 9.891, 19.649], [3.234, 2.0, 23.856], [3.828, 4.961, 16.309], [0.222, 8.868, 16.251], [4.979, 4.409, 21.85], [4.983, 3.152, 23.431], [2.839, 9.901, 14.718], [6.734, 4.446, 23.801], [3.205, 3.094, 16.888], [8.674, 4.451, 19.716], [1.651, 6.631, 19.77], [0.593, 0.605, 18.008], [8.482, 6.936, 22.038], [10.235, 0.568, 22.323], [6.733, 2.006, 23.852], [1.484, 8.403, 23.427], [6.733, 0.57, 22.324], [3.236, 7.253, 23.858], [10.233, 9.697, 23.798], [8.485, 1.687, 22.036], [3.289, 5.473, 20.199], [2.756, 9.473, 17.919], [1.486, 3.152, 23.428], [1.484, 4.408, 21.847], [4.655, 0.774, 12.863], [3.519, 6.775, 16.968], [5.106, 5.944, 18.273], [3.179, 0.408, 20.223], [6.773, 4.258, 11.782], [10.224, 7.452, 17.386], [9.669, 2.918, 18.814], [2.564, 7.108, 14.955], [8.932, 5.382, 17.873], [7.626, 5.764, 12.859], [2.267, 1.528, 16.042], [6.569, 10.404, 13.5], [7.571, 2.896, 15.053], [6.862, 3.338, 19.597], [2.936, 8.505, 13.355], [1.253, 8.939, 12.549], [4.146, 2.821, 15.004], [5.811, 9.688, 15.134], [5.31, 8.001, 16.984], [3.054, 1.338, 14.118], [6.364, 3.778, 14.082], [6.227, 7.917, 15.363], [6.841, 7.58, 11.245]]}, "run_times": ["melt and quench of 2 cells with the learned potential PET-MAD, 64 runs (167 atoms): 2,486 to 5,265 s each on 4 vCPUs (AMD EPYC, Intel Xeon).", "r²SCAN relaxation, 127 runs (167 atoms): 100 to 968 s each on 16 vCPUs (AMD EPYC, Intel Xeon).", "HSE06 single point, 4 runs (167 atoms): 435 to 449 s each on 16 vCPUs (AMD EPYC)."]}